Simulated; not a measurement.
{"property": "capture of carriers at a defect's level", "host": "rhombohedral LaAlO₃", "formula": "LaAlO3", "space_group": "R-3c", "defect": "a vacancy of Al", "symbol": "v_Al", "level": "(-2/-3)", "series": ["Capture at the levels of v_Al in rhombohedral LaAlO₃", "Capture at the (-2/-3) level of v_Al in rhombohedral LaAlO₃, alone and with a neighbouring defect", "Capture at the (-2/-3) level of defects on a site of Al in rhombohedral LaAlO₃", "Capture at the (-2/-3) level of a vacancy on a cation's site, in several hosts"], "method": "Every value is calculated by DFT, and not measured, in our plane-wave PAW DFT code. Each is under its method's name: the screened hybrid HSE06; DD-r²SCAN, which is r²SCAN with a share of 1/ε∞ = 0.226 of unscreened exact exchange; the middle-range hybrid HISS; or plain r²SCAN, whose gap is too narrow. The cell has 160 sites, on r²SCAN's lattice, with one mean-value k-point and smooth cutoffs centred on 510 eV (HSE06 and HISS) and 540 eV (DD-r²SCAN and r²SCAN). Each charge's start came from a search of many sites, shapes and spins in r²SCAN and HSE06, on an earlier build. HSE06 relaxed those starts. To find two states that a downhill path joins, one charge's structure is then given the other charge and relaxed. Each method relaxed both states at those spins, and followed each along the line through the minima, with closed shells kept unpolarised. Lower electronic states were searched for at both minima's structures, and not at the other points. The points take a looser SCF tolerance than the default, which moved a test's energy by under 0.2 meV. Where the carrier leaves its orbital on the defect, the difference of the two curves is extended as a straight line. Levels have Kumagai and Oba's correction (Phys. Rev. B 89, 195205), and count from that method's own band edges. The ions beyond the cell are added, as a second vibration that a point charge displaces, to the relaxation energies, Huang–Rhys factors, light, barriers and cross-sections. Cross-sections follow Alkauskas, Yan and Van de Walle (Phys. Rev. B 90, 075202), on each method's anharmonic curves. All take HSE06's electron–phonon coupling with the bands within 26 meV of the edge, uncorrected for the cell's charge, and a point charge's Sommerfeld factor at HSE06's harmonic mean mass. That analysis is by our own code. There is no spin–orbit coupling, dispersion term, vibrational entropy or narrowing of the gap by vibrations.", "lab_check": {"result": "This kind missed most of the marks that were set before it was compared with measurements. Only its levels passed. The figures are HSE06's, mostly for Si, Ge and GaN, and no gate oxide or silicon nitride was checked.", "levels": "Passed in HSE06 and DD-r²SCAN, and missed in the other two. 55 of 57 were found, and missed by 0.13 eV on average (10% of the gap), and by up to 0.67. DD-r²SCAN's missed by 0.13, HISS's by 0.18 and r²SCAN's by 0.28. Differences within a host missed by 0.14 eV, which is 90% of their mean size, though those over 0.2 eV had the right sign in 93% of pairs. The only three in oxides (Ga₂O₃ and ZnO) were all about 0.4 eV too shallow (34 to 71% of their depth). HSE06's gaps of GaN and AlN are 8% too narrow, and the other hybrids' 5 to 16% too wide. Oxides' gaps may be further off.", "relaxation_energies": "Missed. 20 were too large by 0.17 eV on average (53% of the measured mean), as an offset and not a factor, and the other hybrids' were larger still. In GaN about 0.07 eV of that comes from how the measured ones are defined. Changes within a host were good to 28%, and those over 0.1 eV had the right sign in 96% of pairs. Ten phonon energies were 37% too low, largely as they leave out the ions beyond the cell.", "light": "Missed. All 16 energies were too low, by 0.45 eV on average (17%; DD-r²SCAN's missed by 12% and HISS's by 11%) and by up to 1.3 in ZnO, though changes over 0.2 eV within a host all had the right sign. Ten widths in GaN were within 11% on average, but their order was unreliable.", "cross_sections": "Missed badly. 30 of 44 got a value. The 16 that release under three times their relaxation energy were off by a median factor of 10, and by up to 10⁵. The other 14 were off by a median factor of about 6,000, and by up to 10¹⁰ or more, nearly all too low, as were all 7 at attractive centres.", "barriers": "Missed. The cross-sections' own had a value for only 11, which missed by 0.02 eV on average, or as much as their size. Of the 16 classical barriers on the curves, 8 were under 0.1 eV, and the rest were 0.12 to 2.3 eV. So a high barrier or a small cross-section here doesn't show that the real capture is slow."}, "known_error": "A random sample, of 69 levels of 25 defects, was repeated in HSE06 in a cell about twice as large, at one k-point. In gaps over 2 eV the levels moved by 0.3% of the gap on average, the relaxation energies by 1.5% of their mean and the barriers by 5% of theirs. In narrower gaps those were 1.3%, 7% and 27%, the last mostly in a few cases. Cross-sections typically moved under twofold, but at worst by over 10⁵ (in Ge). By the later, fuller set of those repeats, about one in nine distances between the minima, and one in seven Huang–Rhys factors, moved by 10% or more. Searching 26 crossings in all coordinates changed their barriers by about 20% of their mean, and lowered 5 by over 0.1 eV. In a small cell, VASP's HSE06 repeated 172 sums of the two relaxation energies to 0.3% of their mean in the wider gaps, and to 0.5% in the narrower. In one more it ended in another electronic state, and was 55% higher. A barrier that rests on an extended curve is rough. Searching 61 defects again, with three times the random moves, found a lower state at 7 of their 183 stable charges (4%).", "definitions": "Q is the mass-weighted distance along the straight line from the higher charge's minimum (x = 0) to the lower's (x = 1). A charge's relaxation energy is its energy at the other's structure above its own minimum. Its phonon energy is from the cell's curvature along Q about that minimum, and its Huang–Rhys factor counts the phonons in its relaxation. A barrier on the curves is the least classical energy at which the two states meet, with the carrier at its band's edge. Tunnelling or a crossing off the line can make a real activation energy far lower, and a repulsive centre's field adds to it. Marcus's is (released − λ)²/4λ, for the mean relaxation energy λ, where the two are within twofold. A capture is inverted if it releases more than the final charge's relaxation energy. Light's energies are vertical ones, between the level and that band's edge. They're given where they lie in the gap and both charges keep the carrier on the defect, and don't show that it glows. A width is at half height, for a Gaussian. It takes one vibration along the line for all those in the cell, and so is narrower than they would give wherever soft and stiff ones both take part. A cross-section is for direct capture by many phonons alone, into one final structure, and is the coefficient over √(3kT/m), with the density-of-states mass. It leaves out capture through excited or hydrogen-like states, other vibrations, Auger capture and light, so a real one can be far larger. The carrier is taken to be in its band, though many oxides trap holes by themselves. A host's atom between the sites, with an empty site beside it, has sometimes just swung aside by about 1 Å, with its bonds whole. A small v is a vacancy.", "notes_with_values_in_HSE06_unless_they_name_another_method": ["Some of these results are doubtful; see the notes after them."], "band_gap_eV": {"HSE06": 5.47, "DD-r²SCAN": 6.24, "HISS": 6.16, "r²SCAN": 4.39}, "level_above_valence_band_eV": {"HSE06": 0.86, "DD-r²SCAN": 1.32, "HISS": 1.3, "r²SCAN": 0.34}, "distance_between_the_minima_u½Å": {"HSE06": 3.47, "DD-r²SCAN": 3.5, "HISS": 3.69, "r²SCAN": 1.13}, "longest_move_of_an_atom_Å": {"HSE06": 0.22, "DD-r²SCAN": 0.21, "HISS": 0.2, "r²SCAN": 0.04}, "part_of_each_relaxation_energy_from_ions_beyond_the_cell_eV": 0.33, "states": [{"charge": -2, "net_spin_μB": 1, "structure_in_HSE06": "A 6-fold site of Al is empty.", "relaxation_is_a_rough_one_from_an_extended_curve_in": "HISS and r²SCAN", "relaxation_energy_eV": {"HSE06": 0.8, "DD-r²SCAN": 0.98, "HISS": 1.32, "r²SCAN": 0.39}, "phonon_energy_meV": {"HSE06": 24, "DD-r²SCAN": 26, "HISS": 26, "r²SCAN": 24}, "Huang_Rhys_factor": {"HSE06": 24.0, "DD-r²SCAN": 30.0, "HISS": 43.0, "r²SCAN": 7.0}}, {"charge": -3, "net_spin_μB": 0, "structure_in_HSE06": "A 6-fold site of Al is empty.", "relaxation_energy_eV": {"HSE06": 1.47, "DD-r²SCAN": 1.54, "HISS": 1.62, "r²SCAN": 0.45}, "phonon_energy_meV": {"HSE06": 29, "DD-r²SCAN": 29, "HISS": 29, "r²SCAN": 28}, "Huang_Rhys_factor": {"HSE06": 44.0, "DD-r²SCAN": 46.0, "HISS": 49.0, "r²SCAN": 8.4}}], "electron_capture": {"reaction": "v_Al(-2) + e⁻ → v_Al(-3)", "centre": "repulsive", "energy_released_eV": {"HSE06": 4.6, "DD-r²SCAN": 4.92, "HISS": 4.86, "r²SCAN": 4.05}, "barrier_on_the_curves_eV": {"r²SCAN": "over 2.5"}, "Marcus's_barrier_eV": {"HSE06": "over 2.5", "DD-r²SCAN": "over 2.5", "HISS": 1.95, "r²SCAN": "over 2.5"}, "emitted_light_eV": {"HSE06": 3.13, "DD-r²SCAN": 3.38, "HISS": 3.24, "r²SCAN": 3.61}, "its_width_at_0_K_eV": {"HSE06": 0.59, "DD-r²SCAN": 0.59, "HISS": 0.6, "r²SCAN": 0.4}, "absorbed_light_that_frees_the_carrier_eV": {"HSE06": 5.4, "DD-r²SCAN": 5.9}, "doubts_on_the_cross_section": "In HSE06 the capture releases over three times its relaxation energy, where one vibration gives far too little, and other routes usually take over.", "direct_multiphonon_cross_section_at_300_K_cm²": {"HSE06": "under 1e-24", "DD-r²SCAN": "under 1e-24", "HISS": "under 1e-24", "r²SCAN": "under 1e-24"}, "in_HSE06": {"coupling_eV_per_u½Å": 0.026, "coupling_taken_at": "v_Al(-2)", "Sommerfeld_factor_at_300_K": 0.016}}, "hole_capture": {"reaction": "v_Al(-3) + h⁺ → v_Al(-2)", "centre": "attractive", "energy_released_eV": {"HSE06": 0.86, "DD-r²SCAN": 1.32, "HISS": 1.3, "r²SCAN": 0.34}, "barrier_rests_on_an_extended_curve_in": "HSE06, DD-r²SCAN, HISS and r²SCAN", "barrier_on_the_curves_eV": {"HSE06": 0.0, "DD-r²SCAN": 0.01, "HISS": 0.0, "r²SCAN": 0.0}, "Marcus's_barrier_eV": {"HSE06": 0.02, "DD-r²SCAN": 0.0, "HISS": 0.0, "r²SCAN": 0.0}, "emitted_light_eV": {"HSE06": 0.06, "DD-r²SCAN": 0.35}, "absorbed_light_that_frees_the_carrier_eV": {"HSE06": 2.33, "DD-r²SCAN": 2.86, "HISS": 2.92, "r²SCAN": 0.78}, "doubts_on_the_cross_section": "A value over 1.6e-14 cm² passes what s-wave scattering allows at 300 K, so it only shows that the capture is very fast.", "direct_multiphonon_cross_section_at_300_K_cm²": {"HSE06": 1.9e-13, "DD-r²SCAN": 1.3e-13, "HISS": 1.8e-13, "r²SCAN": 2.6e-14}, "its_range_among_the_hybrids_in_decades": 0.2, "in_HSE06": {"coupling_eV_per_u½Å": 0.013, "coupling_taken_at": "v_Al(-2)", "Sommerfeld_factor_at_300_K": 23.0, "coefficient_at_300_K_cm³_per_s": 1.4e-06, "cross_section_cm²": {"150 K": 4.3e-13, "450 K": 1.1e-13}, "its_activation_energy_near_300_K_eV": -0.03}}, "agreement_between_methods": {"the_level_lies": {"in the gap's lower half": "HSE06, DD-r²SCAN, HISS and r²SCAN"}, "the_lower_barrier_on_the_curves_is": {"the hole's": "HSE06, DD-r²SCAN, HISS and r²SCAN"}, "the_electron's_capture_is": {"inverted": "HSE06, DD-r²SCAN, HISS and r²SCAN"}, "the_hole's_capture_is": {"inverted": "HSE06 and DD-r²SCAN", "not inverted": "HISS and r²SCAN"}, "range_of_λ_among_the_hybrids_as_percent_of_its_mean": 26}, "atoms_in_HSE06": {"orbital_that_takes_the_carrier": "By Löwdin's projections at x = 0.5 and one k-point, which can make like atoms differ, it has 47% on O6 (mostly p) and 21% on O7 (mostly p), and 8% on the half of the atoms that is furthest from the defect.", "bonds_and_near_distances_that_change_most_Å_from_-2_to_-3": ["O6–O7 2.32 → 2.64", "O6–La7 2.823 → 2.535", "La6–O6 2.993 → 2.753", "La8–O10 2.861 → 3.041", "La7–O9 2.717 → 2.865", "La9–O7 2.770 → 2.634", "La5–O8 2.776 → 2.898", "O2–O6 2.989 → 2.888", "O5–O6 2.839 → 2.932", "O2–O1 2.973 → 2.932"], "shortest_distances_between_a_vacancy's_neighbours_Å": ["O–O 2.88 → 2.89 (2.68 in the perfect crystal)", "O–O 2.84 → 2.93 (2.70 in the perfect crystal)", "O–O 2.88 → 2.89 (2.68 in the perfect crystal)", "O–O 2.89 → 2.89 (2.68 in the perfect crystal)", "O–O 2.90 → 2.89 (2.68 in the perfect crystal)", "O–O 2.91 → 2.89 (2.68 in the perfect crystal)"], "columns": "atom | place at x = 0, in Å from the defect's middle | move to x = 1, in Å | moments at x = 0 and 1, in μB | Bader charges likewise", "nearest_atoms": ["O1 | -1.53 0.67 -1.18 | -0.02 0.01 0.01 | 0.00 0.00 | -1.49 -1.49", "O2 | 0.28 -1.70 -1.11 | -0.09 0.01 -0.06 | 0.02 0.00 | -1.48 -1.49", "O3 | -1.34 -1.02 1.18 | -0.02 0.02 -0.01 | 0.01 0.00 | -1.49 -1.49", "O4 | 1.40 0.99 -1.13 | -0.03 0.01 -0.04 | 0.02 0.00 | -1.48 -1.49", "O5 | -0.21 1.70 1.17 | 0.03 -0.02 0.00 | 0.00 0.00 | -1.49 -1.49", "O6 | 1.56 -0.52 1.32 | 0.00 -0.16 -0.15 | 0.60 0.00 | -1.05 -1.49", "La1 | 0.01 0.00 -3.03 | -0.01 0.00 -0.02 | 0.00 0.00 | 2.19 2.18", "La2 | 0.01 2.94 -1.01 | 0.00 0.01 -0.01 | 0.00 0.00 | 2.18 2.18", "La3 | -2.56 -1.47 -1.01 | 0.00 0.00 -0.01 | 0.00 0.00 | 2.18 2.18", "La4 | -2.54 1.48 1.03 | 0.00 0.00 0.00 | 0.00 0.00 | 2.18 2.18", "La5 | -0.04 0.03 3.14 | 0.04 -0.03 -0.09 | 0.00 0.00 | 2.20 2.18", "La6 | -0.06 -3.02 1.05 | 0.05 0.08 -0.03 | 0.00 0.00 | 2.18 2.18", "La7 | 2.64 -1.50 -1.10 | -0.08 0.03 0.08 | 0.01 0.00 | 2.19 2.18", "La8 | 2.63 1.60 1.00 | -0.07 -0.13 0.02 | 0.00 0.00 | 2.19 2.18", "O7 | 2.83 -0.01 3.19 | 0.08 -0.01 0.14 | 0.26 0.00 | -1.42 -1.60", "O8 | 1.43 0.61 5.43 | 0.02 0.01 0.05 | 0.00 0.00 | -1.60 -1.60", "O9 | 4.12 -2.16 -3.28 | 0.03 0.00 -0.03 | 0.00 0.00 | -1.59 -1.60", "O10 | 4.11 4.05 1.11 | 0.02 0.02 -0.01 | 0.00 0.00 | -1.59 -1.60", "La9 | 2.65 -1.55 5.48 | 0.01 0.02 -0.01 | 0.00 0.00 | 2.18 2.18"]}, "curves_in_HSE06": {"columns": "x | Q in u½Å | the cell's energy in eV above its own minimum, of v_Al(-2) | of v_Al(-3). Brackets mark a point that the curve leaves out, as one charge's electrons are changing their state there or before it, and a dash one that wasn't obtained.", "points": ["-1.59 | -5.53 | 2.622 | (7.758)", "-1.20 | -4.17 | 1.418 | 5.600", "-0.81 | -2.82 | 0.617 | 3.770", "-0.43 | -1.49 | 0.164 | 2.336", "0.00 | 0.00 | 0.000 | 1.144", "0.25 | 0.87 | 0.049 | 0.645", "0.50 | 1.73 | 0.180 | 0.288", "0.75 | 2.60 | 0.348 | 0.073", "1.00 | 3.47 | (0.474) | 0.000", "1.35 | 4.67 | (0.639) | 0.145", "1.70 | 5.91 | – | 0.610", "2.06 | 7.13 | – | 1.415", "2.41 | 8.36 | – | 2.621"]}, "host_crystal": {"primitive_cell_Å": ["-2.6844 1.5498 4.3704", "-2.6844 -1.5498 -4.3704", "0.0000 -3.0997 4.3704"], "supercell_matrix": [[-1, 1, -1], [-1, 1, 3], [3, 1, -1]], "nearest_image_Å": 13.1, "means_over_directions_in_r²SCAN": {"optical_permittivity": 4.42, "static_permittivity": 27.1, "mean_longitudinal_optical_phonon_meV": 78}, "masses_of_one_band_and_valley_in_HSE06": {"electron": {"density_of_states": 0.57, "harmonic_mean": 0.56}, "hole": {"density_of_states": 2.6, "harmonic_mean": 1.6}}}, "notes_on_the_results": {"notes_with_values_in_HSE06_unless_they_name_another_method": ["v_Al(-2) is never the lowest charge (a negative U), by at least 0.23 eV: 0 and -3 are equal at 1.10 eV from the valence band's edge.", "In HSE06 and DD-r²SCAN the carrier changes its orbital on the defect between the minima. The curves keep to one orbital, so barriers beyond that change are less sure."]}, "run_times": ["HSE06 relaxation and search for lower electronic states in our DFT code, 3 runs (159 atoms): 21 to 27 s each on one H100.", "HSE06 in our DFT code: both charges' relaxations, the points of both curves, and the searches for lower electronic states (159 atoms): 175 s on one H100.", "HSE06 relaxation of the perfect supercell, and band edges in the primitive cell, in our DFT code (160 atoms): 13 s on one H100.", "HSE06 electron–phonon couplings with the band edges in our DFT code (159 atoms): 159 s on one H100.", "DD-r²SCAN in our DFT code: both charges' relaxations, the points of both curves, and the searches for lower electronic states (159 atoms): 232 s on one H100.", "DD-r²SCAN relaxation of the perfect supercell, and band edges in the primitive cell, in our DFT code (160 atoms): 14 s on one H100.", "HISS in our DFT code: both charges' relaxations, the points of both curves, and the searches for lower electronic states (159 atoms): 244 s on one H100.", "HISS relaxation of the perfect supercell, and band edges in the primitive cell, in our DFT code (160 atoms): 25 s on one H100.", "r²SCAN in our DFT code: both charges' relaxations, the points of both curves, and the searches for lower electronic states (159 atoms): 1,136 s on 32 vCPUs (AMD EPYC 9755).", "r²SCAN relaxation of the perfect supercell, and band edges in the primitive cell, in our DFT code (160 atoms): 40 s on 32 vCPUs (Intel Xeon)."]}